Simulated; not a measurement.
{"material": "amorphous Sn₅₁Ga₃₅W₁₄ oxide", "family": "amorphous oxide semiconductors", "design": {"base": "Sn", "second": "Ga", "second_percent": 35, "third": "W", "third_percent": 14, "fourth": null, "fourth_percent": 0}, "nominal_atomic_percent": {"Ga": 11.8, "O": 66.27, "Sn": 17.2, "W": 4.72}, "method": "One cell of this glass, which learned potentials quenched from the melt and DFT then relaxed. One cell's values scatter about the glass's. Springs kept the hot anions from pairing. So fast a quench leaves more disorder than a real glass has, and the composition may really crystallise or unmix. VASP then calculated the cells in r²SCAN+rVV10 at one k-point, without spin. A cell counts as relaxed if no force is over 0.15 eV/Å. A learned potential proposes how the ions follow a strain or a field, and directions in which it slides are pinned. That can leave one cell's modulus a fifth too high. The moduli are Voigt's averages, an upper bound. Neighbours are counted within 1.32 times the cation's usual distance to its three nearest anions, and their means are over the cations. The mean bond length averages each kind of bond's median. The formation energy is from the elements' crystals and molecules, whose runs had their own cutoff and k-meshes, with no correction. The electrons' responses are plain r²SCAN's. ε∞ is from our DFT code, by perturbation theory on a 3×3×3 mesh, with the cells as VASP had relaxed them. The ions' part of κ is VASP's, with Born charges from a finite field at one k-point. The spectrum is VASP's, of independent electrons on a 3×3×3 mesh, with the empty bands raised by HSE06's shift. Tauc's line is fitted where α is 30,000 to 200,000 per cm, and no gap is given where it ends well below the cells' lowest transitions. The index is at 633 nm, from our DFT code's ε∞, with that spectrum's dispersion.", "check_against_measurements": {"summary": "Against measurements on dense films and bulk glasses of oxides and oxynitrides, this method's mean error, and its root-mean-square error in a change, were: density 1% low and 5% (45 cases); Young's modulus 18% low and 21% (29 cases); index 1% high and 3% (34 cases); dielectric constant κ 3% low and 37% (76 cases); Tauc gap 13% low and 23% (31 cases, and 1 with no value). Over amorphous materials of all sorts, they were 1% high and 2% for 50 bond lengths, and 1% high and 13% for 53 coordination numbers. No formation energy or thermal conductivity was compared. Those cases had ε∞ from VASP's finite field at one k-point, so the index and κ with our DFT code's ε∞ haven't been compared with measurements.", "properties": {"density": {"bar": "met", "least_change_taken_as_resolved": "12%"}, "Young's modulus": {"bar": "missed, with an error in a change of 21% (23% among films), against a bar of 11% and 64% for predicting no change", "least_change_taken_as_resolved": "26%"}, "refractive index": {"bar": "missed, with an error in a change of 4.1% among films, against a bar of 3.5% and 19% for predicting no change", "least_change_taken_as_resolved": "7%"}, "dielectric constant κ": {"bar": "missed, with an error in a change of 37% (45% among films), against a bar of 15% and 90% for predicting no change", "least_change_taken_as_resolved": "57%"}, "mean bond length": {"bar": "missed, with an error in a change of 2.7% among films, against a bar of 2% and 22% for predicting no change", "least_change_taken_as_resolved": "4%"}, "mean coordination number": {"bar": "missed, with an error in a change of 13% (15% among films), against a bar of 10% and 69% for predicting no change", "least_change_taken_as_resolved": "17%"}}}, "atoms_in_the_cell": {"Ga": 12, "O": 66, "Sn": 18, "W": 4}, "density_g_per_cm3": 6.126, "youngs_modulus_gpa": 107.824, "mean_coordination": 5.294, "mean_bond_length_angstrom": 1.987, "formation_energy_ev_per_atom": -1.881, "static_dielectric_constant": 12.532, "refractive_index": 2.019, "tauc_gap_ev": 3.147, "bulk_modulus_gpa": 92.739, "shear_modulus_gpa": 41.273, "electronic_dielectric_constant": 3.916, "hse06_gap_between_levels_at_gamma_ev": 2.963, "failures": [], "structure_from_the_learned_potential": {"cubic_cell_side_angstrom": 10.929, "positions_angstrom": {"Ga": [[7.694, 1.428, 2.071], [2.048, 4.022, 8.111], [4.558, 5.476, 7.231], [8.571, 1.168, 8.964], [6.35, 10.821, 10.424], [1.856, 0.828, 7.351], [10.748, 5.513, 9.877], [7.435, 7.684, 2.125], [4.633, 8.39, 1.289], [10.351, 3.215, 7.297], [3.906, 2.481, 5.838], [2.166, 0.374, 10.656]], "O": [[9.158, 10.555, 4.41], [8.835, 2.546, 10.318], [0.301, 4.738, 8.266], [0.998, 6.398, 1.548], [0.976, 6.984, 9.786], [9.401, 0.703, 1.581], [5.403, 0.839, 9.082], [5.759, 5.599, 3.502], [7.466, 1.276, 7.408], [8.624, 3.835, 7.823], [9.22, 2.305, 5.615], [8.13, 6.966, 6.58], [10.776, 4.446, 5.704], [5.752, 9.977, 5.526], [8.952, 6.843, 1.575], [8.573, 3.102, 2.203], [2.589, 5.485, 6.864], [2.873, 4.138, 9.713], [6.629, 4.604, 0.517], [8.959, 5.722, 9.977], [6.244, 1.042, 0.954], [3.615, 0.765, 6.618], [7.226, 7.815, 4.026], [3.63, 0.869, 3.754], [2.702, 9.144, 4.962], [7.039, 8.099, 8.91], [10.877, 8.698, 1.367], [1.042, 1.78, 0.267], [5.405, 9.296, 10.716], [6.021, 4.765, 6.387], [8.013, 9.458, 2.208], [0.296, 4.23, 0.338], [0.858, 0.928, 5.492], [5.081, 9.496, 2.8], [6.799, 0.945, 3.554], [1.505, 6.334, 4.338], [0.708, 10.226, 7.376], [10.074, 5.389, 3.402], [6.205, 3.438, 8.865], [2.722, 1.166, 9.088], [10.394, 8.185, 3.762], [5.105, 9.462, 7.812], [1.557, 9.61, 10.107], [2.666, 2.7, 2.299], [1.223, 2.597, 7.373], [10.043, 1.337, 7.898], [2.578, 3.239, 4.953], [3.317, 10.925, 1.172], [3.893, 3.502, 7.491], [2.861, 8.324, 2.103], [0.052, 2.715, 3.018], [1.096, 10.865, 2.969], [3.567, 7.591, 10.786], [5.027, 6.165, 8.808], [4.05, 2.511, 0.246], [4.971, 6.978, 5.987], [5.693, 2.078, 5.839], [5.92, 7.023, 1.374], [0.422, 7.303, 6.681], [7.908, 4.45, 4.903], [3.76, 5.061, 1.346], [2.977, 8.168, 7.862], [8.543, 9.808, 6.914], [5.452, 3.219, 2.531], [9.914, 8.212, 8.715], [8.029, 10.635, 9.816]], "Sn": [[4.111, 8.755, 6.195], [2.982, 9.962, 3.184], [1.686, 8.022, 0.478], [9.481, 3.589, 4.038], [1.029, 8.512, 8.347], [4.743, 8.041, 9.226], [9.982, 0.278, 6.132], [10.122, 10.047, 2.679], [7.754, 4.229, 9.75], [7.295, 3.152, 6.47], [10.222, 2.496, 0.992], [5.662, 0.385, 7.097], [6.85, 9.932, 3.854], [4.401, 2.581, 9.258], [4.463, 1.532, 1.97], [6.759, 6.208, 5.171], [1.67, 1.834, 3.853], [2.274, 3.603, 0.601]], "W": [[1.054, 5.832, 5.904], [8.386, 8.257, 7.814], [10.481, 6.886, 2.528], [5.453, 4.905, 1.862]]}}, "structure_relaxed_by_dft": {"cubic_cell_side_angstrom": 10.89, "positions_angstrom": {"Ga": [[7.659, 1.438, 2.032], [2.059, 4.019, 8.085], [4.537, 5.443, 7.202], [8.541, 1.168, 8.94], [6.346, 10.761, 10.378], [1.836, 0.81, 7.348], [10.703, 5.513, 9.84], [7.453, 7.646, 2.09], [4.624, 8.341, 1.31], [10.326, 3.223, 7.294], [3.871, 2.435, 5.798], [2.187, 0.378, 10.646]], "O": [[9.046, 10.53, 4.367], [8.798, 2.553, 10.275], [0.31, 4.749, 8.22], [1.023, 6.348, 1.518], [1.0, 6.956, 9.736], [9.367, 0.703, 1.556], [5.391, 0.824, 9.039], [5.724, 5.611, 3.505], [7.447, 1.273, 7.377], [8.588, 3.838, 7.784], [9.11, 2.268, 5.545], [8.079, 6.958, 6.61], [10.724, 4.404, 5.68], [5.747, 9.945, 5.494], [8.973, 6.792, 1.562], [8.524, 3.111, 2.177], [2.587, 5.481, 6.815], [2.868, 4.141, 9.698], [6.599, 4.584, 0.508], [8.909, 5.742, 9.899], [6.243, 1.098, 0.874], [3.596, 0.709, 6.596], [7.25, 7.784, 4.001], [3.615, 0.88, 3.782], [2.684, 9.098, 4.948], [7.014, 8.032, 8.985], [10.875, 8.651, 1.377], [1.048, 1.778, 0.279], [5.37, 9.269, 10.705], [6.001, 4.745, 6.36], [7.984, 9.435, 2.149], [0.277, 4.218, 0.318], [0.796, 0.939, 5.46], [5.072, 9.434, 2.823], [6.645, 0.93, 3.447], [1.444, 6.314, 4.274], [0.692, 10.184, 7.347], [10.045, 5.349, 3.389], [6.182, 3.41, 8.818], [2.732, 1.158, 9.066], [10.326, 8.18, 3.754], [5.163, 9.392, 7.785], [1.569, 9.58, 10.081], [2.662, 2.697, 2.317], [1.23, 2.581, 7.367], [10.01, 1.346, 7.863], [2.528, 3.239, 4.953], [3.336, 10.889, 1.209], [3.879, 3.471, 7.462], [2.849, 8.284, 2.113], [0.033, 2.704, 2.99], [1.083, 10.82, 2.957], [3.576, 7.526, 10.753], [5.036, 6.116, 8.784], [4.031, 2.491, 0.273], [4.959, 6.965, 5.963], [5.67, 2.058, 5.804], [5.923, 6.974, 1.354], [0.409, 7.265, 6.656], [7.877, 4.464, 4.876], [3.73, 5.064, 1.363], [2.98, 8.16, 7.843], [8.478, 9.782, 6.902], [5.446, 3.235, 2.549], [9.888, 8.198, 8.714], [8.024, 10.547, 9.741]], "Sn": [[4.103, 8.74, 6.179], [2.979, 9.932, 3.181], [1.706, 7.98, 0.47], [9.423, 3.572, 4.012], [1.032, 8.485, 8.318], [4.763, 7.994, 9.212], [9.889, 0.295, 6.099], [10.076, 10.009, 2.652], [7.708, 4.239, 9.706], [7.258, 3.146, 6.439], [10.187, 2.496, 0.977], [5.657, 0.371, 7.067], [6.858, 9.888, 3.836], [4.388, 2.562, 9.245], [4.507, 1.528, 2.006], [6.743, 6.203, 5.163], [1.642, 1.827, 3.836], [2.27, 3.612, 0.628]], "W": [[1.041, 5.8, 5.864], [8.337, 8.245, 7.851], [10.496, 6.851, 2.544], [5.431, 4.92, 1.861]]}}, "run_times": ["r²SCAN response to a field in our DFT code, 4 runs (100 to 101 atoms): 30 to 33 s each on one H100."]}